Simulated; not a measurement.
{"series": "Exchange of NEt2 in Ti(NEt2)4 with a co-reactant, in the gas", "what_changes": "the co-reactant", "about": "These values are gathered from the members' own records, and the series may have further members that aren't given here. A pair of members is compared in the methods that have both. The methods disagree on it if two put it in opposite orders, each by more than any stated margin, and it's otherwise too close to tell if one is within that margin. Signs are counted likewise. A percentage is null where the mean size is within the margin. Agreement between methods doesn't show that they're right.", "quantities": [{"quantity": "the reaction's enthalpy at 298 K, in kJ/mol", "methods_and_checks": ["Single points, in Gaussian bases, on PBE0-D3(BJ) structures, with shared vibrational and spin–orbit terms. CCSD(T) is in a triple-zeta basis, with MP2's correction to quadruple zeta. A member may never have been made. The check that follows covers only the members that are marked as within it. On 30 measured exchange enthalpies (nearly all the mean, per ligand, of replacing all of a centre's halides, methyls or hydrides with HF or water), ωB97M-V is off by a mean of 5 kJ/mol (11%), and passes the marks that were set beforehand."], "members": [{"member": "H2, which leaves H on the centre and gives H–NEt2", "ωB97M-V": 70.5, "PBE0-D3(BJ)": 71.7, "r²SCAN-D4": 80.0, "ωB97M(2)": 75.3}, {"member": "SiH4, which leaves H on the centre and gives SiH3–NEt2", "ωB97M-V": 43.5, "PBE0-D3(BJ)": 48.7, "r²SCAN-D4": 53.1, "ωB97M(2)": 48.8}, {"member": "HF, which leaves F on the centre and gives H–NEt2", "ωB97M-V": -125.8, "PBE0-D3(BJ)": -122.4, "r²SCAN-D4": -135.3, "ωB97M(2)": -123.9}, {"member": "NH3, which leaves NH2 on the centre and gives H–NEt2", "ωB97M-V": -1.0, "PBE0-D3(BJ)": 0.1, "r²SCAN-D4": -2.9, "ωB97M(2)": 1.2}, {"member": "H2O, which leaves OH on the centre and gives H–NEt2", "ωB97M-V": -64.1, "PBE0-D3(BJ)": -60.9, "r²SCAN-D4": -69.6, "ωB97M(2)": -62.4}, {"member": "H2S, which leaves SH on the centre and gives H–NEt2", "ωB97M-V": -46.1, "PBE0-D3(BJ)": -52.9, "r²SCAN-D4": -53.2, "ωB97M(2)": -53.0}], "agreement": {"margin": 4.0, "all methods": {"on_each_member's_sign": {"agree": 5, "disagree": 0, "too_close_to_tell": 1}, "on_each_pair's_order": {"agree": 15, "disagree": 0}}, "PBE0-D3(BJ) against ωB97M-V": {"on_each_member's_sign": {"agree": 5, "disagree": 0, "too_close_to_tell": 1}, "on_each_pair's_order": {"agree": 15, "disagree": 0}, "mean_difference": 1.22, "mean_absolute_difference_as_percent_of_the_mean_size": 6.0, "mean_absolute_difference_in_changes_between_members_as_percent_of_their_mean_size": 5.1}, "r²SCAN-D4 against ωB97M-V": {"on_each_member's_sign": {"agree": 5, "disagree": 0, "too_close_to_tell": 1}, "on_each_pair's_order": {"agree": 15, "disagree": 0}, "mean_difference": -0.817, "mean_absolute_difference_as_percent_of_the_mean_size": 12.3, "mean_absolute_difference_in_changes_between_members_as_percent_of_their_mean_size": 11.0}, "ωB97M(2) against ωB97M-V": {"on_each_member's_sign": {"agree": 5, "disagree": 0, "too_close_to_tell": 1}, "on_each_pair's_order": {"agree": 15, "disagree": 0}, "mean_difference": 1.5, "mean_absolute_difference_as_percent_of_the_mean_size": 6.5, "mean_absolute_difference_in_changes_between_members_as_percent_of_their_mean_size": 5.2}}}, {"quantity": "the saddle point's enthalpy over the separate reactants at 298 K, in kJ/mol", "methods_and_checks": ["Single points, in Gaussian bases, on PBE0-D3(BJ) structures, with shared vibrational and spin–orbit terms. CCSD(T) is in a triple-zeta basis, with MP2's correction to quadruple zeta. A member may never have been made. The check that follows covers only the members that are marked as within it. A check on 9 measured activation energies (of β-hydride elimination from alkyls of B, Al and Ga, and of the decay of SiH4, Si2H6 and GeH4) missed its marks, as only 5 gave a saddle in PBE0. With ωB97M-V added for such saddles, 9 of the same cases give one, and ωB97M-V is off by a mean of 10 kJ/mol (6.3%), and most on Si2H6, whose saddle lies under its products. Its changes between like molecules are 83% off, and too few are clear for a verdict. Any complex of the two reactants isn't calculated here. Where a Lewis acid meets a base such as NH3 or H2O, the barrier from their complex can be higher by 100 kJ/mol or more."], "members": [{"member": "H2, which leaves H on the centre and gives H–NEt2", "ωB97M-V": 117.3, "PBE0-D3(BJ)": 103.2, "r²SCAN-D4": 103.2, "ωB97M(2)": 114.0}, {"member": "HF, which leaves F on the centre and gives H–NEt2", "note": "The saddle lies below the separate reactants, which first bind to each other.", "ωB97M-V": -42.3, "PBE0-D3(BJ)": -44.4, "r²SCAN-D4": -55.3, "ωB97M(2)": -43.9}, {"member": "NH3, which leaves NH2 on the centre and gives H–NEt2", "ωB97M-V": 61.9, "PBE0-D3(BJ)": 56.8, "r²SCAN-D4": 52.4, "ωB97M(2)": 59.3}, {"member": "H2O, which leaves OH on the centre and gives H–NEt2", "ωB97M-V": 1.3, "PBE0-D3(BJ)": 0.2, "r²SCAN-D4": -7.6, "ωB97M(2)": -1.1}, {"member": "H2S, which leaves SH on the centre and gives H–NEt2", "ωB97M-V": 5.9, "PBE0-D3(BJ)": -9.5, "r²SCAN-D4": -12.0, "ωB97M(2)": 3.4}], "agreement": {"margin": 4.0, "all methods": {"on_each_member's_sign": {"agree": 3, "disagree": 1, "too_close_to_tell": 1}, "on_each_pair's_order": {"agree": 9, "disagree": 1}}, "PBE0-D3(BJ) against ωB97M-V": {"on_each_member's_sign": {"agree": 3, "disagree": 1, "too_close_to_tell": 1}, "on_each_pair's_order": {"agree": 9, "disagree": 1}, "mean_difference": -7.56, "mean_absolute_difference_as_percent_of_the_mean_size": 16.5, "mean_absolute_difference_in_changes_between_members_as_percent_of_their_mean_size": 10.7}, "r²SCAN-D4 against ωB97M-V": {"on_each_member's_sign": {"agree": 3, "disagree": 1, "too_close_to_tell": 1}, "on_each_pair's_order": {"agree": 9, "disagree": 1}, "mean_difference": -12.7, "mean_absolute_difference_as_percent_of_the_mean_size": 27.7, "mean_absolute_difference_in_changes_between_members_as_percent_of_their_mean_size": 6.0}, "ωB97M(2) against ωB97M-V": {"on_each_member's_sign": {"agree": 3, "disagree": 0, "too_close_to_tell": 2}, "on_each_pair's_order": {"agree": 10, "disagree": 0}, "mean_difference": -2.48, "mean_absolute_difference_as_percent_of_the_mean_size": 5.4, "mean_absolute_difference_in_changes_between_members_as_percent_of_their_mean_size": 0.9}}}]}